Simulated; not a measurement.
{"formula": "Ba2PoO", "space_group": "P4/nmm", "property": "refractive index and optical absorption", "method": {"name": "r²SCAN+rVV10 by independent particles, moved to HSE06's gap, without excitons, local fields, phonons or spin–orbit coupling", "program": "dft", "known_error": "In our tests on 54 crystals with direct gaps over 1.2 eV, it missed the refractive index measured below the gap by 3% on average, while Abbe numbers were about a quarter too high, and absorption near the edge was often only half the measured."}, "notes": ["If p, d or f levels of Po form a band edge, spin–orbit coupling mixes them, which can brighten a weak or forbidden transition, though not one that parity forbids, and can shrink the spread between polarisations.", "The onsets share the error of HSE06's gap. We have no test against measurement on compounds of Po or At, and in our tests on 56 of Tl, Pb or Bi, HSE06 without spin–orbit coupling missed the measured gap by 0.5 eV on average, and was usually too wide.", "The remaining notes are on the crystal's structure and ground state.", "Nearly all the compounds of Po from which the hull is built are copies of like elements' compounds, so a missing competing phase is likelier than usual.", "Without spin–orbit coupling, the gap in r²SCAN+rVV10 of a compound of Pb, Bi or Po can be far wider than the real one, as it is in PbTe and Bi₂Te₃.", "With spin–orbit coupling a gap in r²SCAN+rVV10 is usually too narrow, so it needn't be nearer the real one than the gap without."], "caution": "Some of these results are doubtful; see the notes after them.", "structure": {"origin_choice": 2, "cell": {"a": 5.092, "c": 10.093}, "sites": [["Ba", "2a", 0.75, 0.25, 0], ["Ba", "2c", 0.25, 0.25, 0.3296], ["Po", "2c", 0.25, 0.25, 0.7015], ["O", "2c", 0.25, 0.25, 0.0875]], "relaxed_in": "r²SCAN+rVV10", "starting_structure": "a guess, made by putting other elements into another crystal's structure, with its cell estimated from like compounds, by learned potentials and a fit to DFT's volumes"}, "values": {"refractive_index_at_long_wavelengths": 2.31, "electronic_permittivity": 5.34, "refractive_index_at_589_nm": 2.49, "refractive_index_at_589_nm_by_polarisation": {"across c": 2.53, "along c": 2.4}, "birefringence_at_long_wavelengths": 0.076, "birefringence_at_589_nm": 0.137, "abbe_number": null, "onset_of_direct_absorption_at_1_per_μm_eV": 2.6, "onset_above_band_gap_eV": 0.2, "onset_of_direct_absorption_at_10_per_μm_eV": 3.32, "direct_absorption_at_589_nm_per_μm": 0, "efficiency_of_an_ideal_solar_cell_0.5_μm_thick_by_direct_absorption_percent": 9.6}, "ground_state": {"method": "r²SCAN+rVV10", "program": "dft", "energy_above_hull_meV_per_atom": 0, "magnetic_order": "none"}, "notes_on_the_results": {"notes": ["Every transition is moved up by 0.43 eV, which makes the least direct gap 2.40 eV, as in HSE06. That is also its band gap.", "The transition across r²SCAN+rVV10's least direct gap, at Γ, is forbidden or nearly so: its Kane energy 2|p|²/m is under 0.01 eV. The first transition at that point whose mean Kane energy is 1 eV or more lies 0.18 eV higher.", "Some polarisation reaches 1 per μm at 2.59 eV, and at 3.22 eV all of them do, a spread of 0.62 eV. By axis, it is first reached at 2.59 eV across c and 3.22 eV along c.", "Up to 9 eV, the mean ε₂, smoothed by 0.1 eV, has peaks of 7.9 at 5.3 eV and 6.4 at 6.8 eV.", "The mean index rises by 0.2159 from 656 to 486 nm, for an Abbe number of 6.9, which doesn't count, since the crystal absorbs at or near those wavelengths.", "Sunlight (AM1.5G) offers 7.5 mA/cm² above the band gap of 2.40 eV, of which a film 500 nm thick on a mirror, with no reflection at its front, absorbs 5.0. With only the radiative loss of a perfect absorber with that gap, a film's efficiency would be 9.6%.", "Spin–orbit coupling, which is left out, narrows the least direct gap by 0.70 eV, and may move the onsets by as much. The absorption at 589 nm could then be much stronger. A solar cell's efficiency could be far from this one."]}, "run_times": {"this_property": ["HSE06 single point with band energies (8 atoms, 75 k-points, bands at 3 k-points): 40 s on 16 vCPUs (Intel Xeon).", "r²SCAN+rVV10 single point with independent-particle optics, 2 runs (8 atoms, 64 k-points): 18 s (1 k-point for the optics, 37 empty bands) and 4.6 min (66 empty bands, k·p interpolation between the k-points) on 4 vCPUs (AMD EPYC).", "Together these used 30 vCPU-minutes."]}}